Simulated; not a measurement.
{"formula": "K2FeBr4", "space_group": "P-1", "property": "Bader charges", "method": {"name": "r²SCAN+U+rVV10 (U = 2.5 eV on Fe), with Bader's analysis of the density", "program": "our DFT code", "known_error": "In our tests on over 100 crystals, our DFT code's and VASP's mean charges of an element differed by 0.01 e in the median, and by about 0.3 e at most, in perchlorates, where our DFT code's match a calculation with all the electrons."}, "notes": ["A Bader charge is not an oxidation state: in a salt it's usually smaller, and in an alloy it also counts how the atoms share the space.", "Our own script averages the atoms' charges, and gives any maximum of the density on a bond between two like atoms of a non-metal or metalloid to those atoms.", "The remaining notes are on the crystal's structure and ground state.", "In our tests on five chlorides and bromides, the gap in r²SCAN with a U was up to 1.5 eV too narrow.", "r²SCAN+U+rVV10 can choose the wrong magnetic order, or give one to a crystal that really has none.", "With a U, an order of the d orbitals can distort a crystal far more than it really does."], "structure": {"cell": {"a": 7.269, "b": 7.391, "c": 8.939, "alpha": 89.46, "beta": 71.49, "gamma": 89.14}, "sites": [["K", "2i", 0.2169, 0.2278, 0.446], ["K", "2i", 0.2576, 0.2667, 0.9351], ["Fe", "2i", 0.2319, 0.7489, 0.6971], ["Br", "2i", 0.002, 0.4963, 0.7448], ["Br", "2i", 0.0017, 0.9961, 0.2285], ["Br", "2i", 0.4099, 0.763, 0.4146], ["Br", "2i", 0.4185, 0.7349, 0.8805]], "relaxed_in": "r²SCAN+U+rVV10 (U = 2.5 eV on Fe)", "starting_structure": "a calculated one from the Alexandria database"}, "values": {"mean_charges_e": {"K": 0.86, "Fe": 1.17, "Br": -0.72}, "mean_basin_volumes_Å3": {"K": 22.0, "Fe": 14.2, "Br": 42.3}}, "ground_state": {"method": "r²SCAN+U+rVV10", "program": "our DFT code", "energy_above_hull_meV_per_atom": 29, "magnetic_order": "antiferromagnetic"}, "notes_on_the_results": {"notes": ["The remaining notes are on the crystal's structure and ground state.", "The crystal's relaxation began in space group P2_1/m with 14 atoms in the primitive cell, and didn't keep that symmetry."]}, "run_times": {"this_property": ["Our DFT code, r²SCAN+U+rVV10 single point with Bader charges (28 atoms, 60 k-points, spin-polarised): 2.9 min on 16 vCPUs (Intel Xeon)."]}}